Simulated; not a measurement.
{"formula": "Ca3Cu4Ge4", "space_group": "Immm", "property": "relaxed structure and formation energy", "method": {"name": "r²SCAN", "program": "dft", "known_error": "On alloys and other crystals with few anions or none in our tests, it missed measured formation enthalpies by 0.05 eV per atom and volumes by 1.5% on average. Its competing phases and elements may have used any of our builds. Put on one zero, their energies agreed within 0.13 meV per atom in nine of ten, but about one magnetic run in fifty ended in another state."}, "notes": ["A learned potential took the relaxation's first steps, and DFT finished it. No distortion of lower symmetry was looked for, except any that an order of spins or orbitals brings, so the crystal may be unstable against one.", "The hull is built from a list of measured and predicted phases of these elements, in the same method. Most of those were relaxed by a learned potential and then loosely by DFT, which in a few left the potential's cell as it was.", "In our tests the cohesive energies of 22 transition metals missed by 0.4 eV per atom on average, and a compound carries its elements' errors in proportion.", "The states at the Fermi level are averaged over about 0.1 eV.", "A label such as Ca1 counts that element's sites, in the structure's order.", "The formation energy is relative to fcc Ca, fcc Cu and diamond Ge.", "Our list of phases has no other structure of this formula, so none was compared."], "values": {"formation_energy_eV_per_atom": -0.462, "energy_above_hull_meV_per_atom": 7, "cohesive_energy_eV_per_atom": 3.86, "band_gap_eV": 0.0, "states_at_fermi_level_per_eV_per_atom": 0.38, "unenhanced_sommerfeld_coefficient_mJ_per_K2_per_mol_of_atoms": 0.88, "density_g_per_cm3": 5.28, "volume_Å3_per_atom": 19.02, "magnetic_order": "none", "dimensions_of_bonding": 3, "is_polar": false, "nearest_neighbours_Å": {"Cu–Ge": 2.36, "Ca–Cu": 3.14, "Ca–Ge": 3.14}, "neighbours": {"Ca1": "4 Cu at 3.14 Å and 8 Ge at 3.19 Å", "Ca2": "6 Ge (4 at 3.14 and 2 at 3.18 Å) and 8 Cu (2 at 3.17, 2 at 3.18 and 4 at 3.21 Å) [1 more Ge at 3.70 Å]", "Cu1": "4 Ge (2 at 2.45 and 2 at 2.46 Å), 4 Cu at 2.94 Å and 4 Ca (2 at 3.17 and 2 at 3.18 Å)", "Cu2": "3 Ge (2 at 2.36 and 1 at 2.38 Å) and 6 Ca (2 at 3.14 and 4 at 3.21 Å)", "Ge1": "2 Cu at 2.36 Å, 1 Ge at 2.46 Å and 6 Ca (2 at 3.18 and 4 at 3.19 Å)", "Ge2": "5 Cu (1 at 2.38, 2 at 2.45 and 2 at 2.46 Å) and 4 Ca at 3.14 Å [1 more Ca at 3.70 Å]"}, "lowest_mixture_of_other_formulas": [{"formula": "CaCuGe", "space_group": "Pnma", "share_of_atoms": 0.545, "formation_energy_eV_per_atom": -0.515, "structure_is_from": "the Materials Project"}, {"formula": "CaCu2Ge2", "space_group": "I4/mmm", "share_of_atoms": 0.455, "formation_energy_eV_per_atom": -0.414, "structure_is_from": "the Materials Project"}], "energy_above_that_mixture_meV_per_atom": 7}, "structure": {"cell": {"a": 4.163, "b": 4.166, "c": 24.128}, "sites": [["Ca", "2a", 0, 0, 0], ["Ca", "4j", 0.5, 0, 0.1506], ["Cu", "4i", 0, 0, 0.2498], ["Cu", "4j", 0.5, 0, 0.4026], ["Ge", "4i", 0, 0, 0.4489], ["Ge", "4j", 0.5, 0, 0.3038]], "relaxed_in": "r²SCAN", "before_relaxation": {"source": "a calculated one from the Alexandria database", "space_group": "Immm", "cell": {"a": 4.199, "b": 4.205, "c": 24.346}, "sites": [["Ca", "2a", 0, 0, 0], ["Ca", "4j", 0.5, 0, 0.1501], ["Cu", "4i", 0, 0, 0.2499], ["Cu", "4j", 0.5, 0, 0.4027], ["Ge", "4i", 0, 0, 0.449], ["Ge", "4j", 0.5, 0, 0.304]]}}, "notes_on_the_results": {"notes": ["The relaxed crystal is itself among the listed phases, one from Alexandria.", "No lower state came from starting with parallel spins."]}, "run_times": {"relaxation_and_ground_state": ["The learned potential PET-MAD, first guess at the structure, which DFT may not use (11 atoms): 12 s on 4 vCPUs (AMD EPYC).", "r²SCAN single point, 5 runs (11 atoms): from 13 s (144 k-points, light settings) to 31 s (400 k-points) on 4 vCPUs (AMD EPYC), summing to 1.7 min.", "r²SCAN relaxation, 2 runs (11 atoms): 13 s (200 k-points, 5 steps) and 16 s (400 k-points, 3 steps) on 16 vCPUs (AMD EPYC).", "r²SCAN single point with band energies (11 atoms, 200 k-points, bands at 186 k-points): 22 s on 16 vCPUs (AMD EPYC).", "Together these used 21 vCPU-minutes."]}}